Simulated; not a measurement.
{"fragment": "Ru(PF3)4", "formula": "RuP4F12", "face": "RuAl(110)", "about": "Part of a network of reactions for the thermal atomic layer deposition of RuAl on itself. The slab was cut from the crystal at rev-vdW-DF2's lattice (a = 2.993 Å), and is 6.3 Å thick, with its lowest 50% of atoms held and Al and Ru outermost. In rev-vdW-DF2 its surface energy is 42% above that of the lowest face that was tried, (100), at chemical potentials midway between those of the film's equilibria with its two neighbouring solids. In rev-vdW-DF2's tests of this slab with Cl, CO and an adatom, a finer k-mesh than the energies' moved an energy of adsorption by up to 0.007 eV (0.4%), a wider cell (where the site was the same) by 0.01 eV (0.6%), and more held layers by 0.05 eV (2.7%), where the percentages are of those energies' mean size. The clean slab has no moment in rev-vdW-DF2, but r²SCAN+rVV10 has a magnetic state that is 1 meV an atom lower, which isn't used.", "method": "Plane-wave PAW DFT. rev-vdW-DF2 made the structures and vibrations, from starts that learned potentials proposed, and r²SCAN+rVV10, optB88-vdW and RPBE are single points on those structures. optB88-vdW is close kin to rev-vdW-DF2, so their agreement shows little, and RPBE has no dispersion, so it binds large fragments too weakly. A star marks what is adsorbed. Each fragment is alone in its cell on a clean face, where a film that grows is crowded and rough. Energies are electronic, with no zero-point energy unless they say so. The slab is Al56Ru56, with its lowest 56 atoms held, in a cell of 1.77 nm² by 25 Å, with a dipole correction. Its k-mesh is 2×2 shifted for structures and 3×3 shifted for energies, which are extrapolated from a Gaussian smearing of 0.2 eV. Each energy had a search for lower electronic states. rev-vdW-DF2's also tested for a magnet, and the other methods have spin only where it found one. Free molecules and solids were relaxed in rev-vdW-DF2 too, in cells and meshes of their own, and each method has one cutoff for them and the slab. Atoms count as bonded within 1.22 times the sum of their covalent radii plus 0.1 Å, and hollows of different stacking aren't told apart. Wavenumbers are with the slab held still, so by the reduced mass the stretch of a bond to one of its atoms is too low, by up to about half where that atom is much the lighter.", "search": "The learned potential PET-MAD relaxed 112 starts, which were made by docking it at random sites. It then tried 96 changes to the lowest. Another learned potential relaxed 144 more starts. DFT relaxed 4 of the proposed structures.", "known_errors": ["Against 9 binding energies of H, O and small molecules on Ru, Rh and Ir, derived from measurements, the mean absolute error was 0.33 eV (29% of the mean size) in rev-vdW-DF2, 0.49 (43%) in r²SCAN+rVV10, 0.33 (29%) in optB88-vdW and 0.29 (25%) in RPBE. In rev-vdW-DF2, all of them were too strong. RPBE's error is mostly that of NH₃ and two alkanes, which it binds too weakly or not at all. In rev-vdW-DF2, 7 differences between them of over 0.2 eV (0.61 on average) were 25% off, and 100% had the right sign. So rev-vdW-DF2 missed our pass mark (0.2 eV and 25%, with differences under 50% off and 85% right in sign). Trends between faces are barely tested. No measured case had a halogen, a precursor or a large ligand, or was on Mo or a compound.", "In all 26 whole reactions that were checked against tabulated enthalpies (of metal halides, carbonyls and RuO₄), all four methods put the way from the gaseous precursor to the film too far uphill, by a mean 1.6 to 1.9 eV a molecule (47% to 57% of the mean size). Their spread doesn't show this error, and how it's shared among the steps is unknown.", "A random 75 early fragments were searched again, about three times as hard and from another seed. In rev-vdW-DF2 that found a state over 0.1 eV lower (3% of a mean formation energy) in 6 of them, by at most 0.8 eV. The larger ones among them had had about 50 to 65 starts on PET-MAD, where later ones have 112."], "first_starts_that_became_something_else_on_PET-MAD": {"Ru(PF2)2(PF3)2* + 2 F*": 29, "Ru(PF2)(PF)(PF3)2* + 3 F*": 13, "Ru(PF2)(PF3)3* + F*": 11, "Ru(PF3)3* + PF3*": 10, "others": 42}, "formation_energy_eV": {"reaction": "Ru(solid) + 12 HF(g) + 4 PH3(g) → Ru(PF3)4* + 12 H2(g)", "rev-vdW-DF2": -10.12, "r²SCAN+rVV10": -11.67, "optB88-vdW": -10.71, "RPBE": -6.02, "range": "5.65 eV, 59% of their mean size (1.55 eV without RPBE)", "signs": "agree"}, "in_rev-vdW-DF2": {"bonded": "Ru to 1 Al and 2 Ru; P to 1 Ru (×2); F to 1 Ru (×2)", "bonds_to_the_slab_Å": {"Ru1–Ru(s)": [2.74, 2.74], "Ru1–Al(s)": [2.85], "P3–Ru(s)": [2.28], "F5–Ru(s)": [2.18], "P7–Ru(s)": [2.28], "F9–Ru(s)": [2.18]}, "own_bonds_Å": {"Ru1–P3": 2.43, "F2–P3": 1.61, "P3–F4": 1.61, "P3–F5": 1.82, "Ru1–P7": 2.43, "F6–P7": 1.61, "P7–F8": 1.61, "P7–F9": 1.82, "Ru1–P11": 2.22, "F10–P11": 1.57, "P11–F12": 1.57, "P11–F13": 1.57, "Ru1–P15": 2.16, "F14–P15": 1.59, "P15–F16": 1.59, "P15–F17": 1.58}, "bader_charge_e": -0.93, "bader_charges_e": {"Ru1": -0.13, "F2": -0.79, "P3": 1.9, "F4": -0.8, "F5": -0.73, "F6": -0.8, "P7": 1.9, "F8": -0.8, "F9": -0.73, "F10": -0.78, "P11": 2.45, "F12": -0.78, "F13": -0.78, "F14": -0.81, "P15": 2.36, "F16": -0.81, "F17": -0.79}, "work_function_eV": {"clean": 4.91, "with_it": 5.47}, "d_band_centre_of_the_bonded_atoms_when_clean_eV": -0.83, "largest_move_of_a_slab_atom_Å": 0.26, "wavenumbers_cm-1": "21 35 54 64 65 79 79 86 91 94 96 116 128 159 169 186 195 197 202 203 211 213 225 250 252 286 314 333 340 341 353 356 367 370 376 377 386 490 503 504 513 728 738 757 760 775 783 813 848 850 872", "poses_and_their_eV_above_it_on_the_structures_mesh": [["Ru to 1 Al and 2 Ru; P to 1 Ru (×2); F to 1 Ru (×2)", 0.0], ["Ru to 1 Al and 2 Ru; F to 1 Ru (×2); P to 1 Ru (×2)", 0.0]], "structure_Å": "Ru1 0.00 0.00 2.37; F2 -2.77 -1.06 3.33; P3 -1.69 -1.74 2.35; F4 -1.04 -2.86 3.31; F5 -3.01 -2.97 2.11; F6 3.04 0.03 3.31; P7 2.21 1.01 2.35; F8 1.93 2.25 3.33; F9 3.81 1.84 2.11; F10 1.37 -1.94 4.58; P11 0.47 -0.66 4.44; F12 -0.69 -1.07 5.42; F13 1.23 0.29 5.42; F14 -0.76 3.12 2.87; P15 -1.15 1.62 3.22; F16 -2.69 1.76 2.86; F17 -1.30 1.82 4.77; Al(s) -0.90 1.28 -0.01; Ru(s) -1.02 -1.33 0.20; Ru(s) 1.60 0.52 0.20; Ru(s) -3.39 -3.01 -0.04; Ru(s) 3.98 2.19 -0.04"}, "doubts": ["Some of these results are doubtful; see the notes after them."], "notes_on_the_results": {"doubts": ["In DFT 1 of its 4 starts didn't stay whole, and the lowest of those became Ru(PF2)(PF3)3* + F*, so this minimum may be a high and short-lived one, whose energy is no guide to how strongly the face binds it."]}, "run_times": ["a search for a fragment's poses with the learned potential PET-MAD (129 atoms): 1,884 s on 16 vCPUs (AMD EPYC).", "relaxations with a learned potential, and not DFT (129 atoms): 40 s on one shared H100.", "rev-vdW-DF2 relaxation of a slab, 5 runs (112 to 129 atoms): 59 to 2,179 s each on 16 vCPUs (AMD EPYC, Intel Xeon).", "rev-vdW-DF2 single point on a slab, with a search for lower electronic states, 3 runs (112 to 129 atoms): 43 to 1,091 s each on 16 vCPUs (AMD EPYC, Intel Xeon).", "r²SCAN+rVV10 single point on a slab, with a search for lower electronic states, 2 runs (112 to 129 atoms): 177 to 523 s each on 16 vCPUs (AMD EPYC).", "optB88-vdW single point on a slab, with a search for lower electronic states, 2 runs (112 to 129 atoms): 117 to 302 s each on 16 vCPUs (AMD EPYC, Intel Xeon).", "RPBE single point on a slab, with a search for lower electronic states, 2 runs (112 to 129 atoms): 69 to 87 s each on 16 vCPUs (AMD EPYC, Intel Xeon).", "rev-vdW-DF2 force constants of an adsorbate by finite differences in the DFT code, 3 runs (129 atoms): 927 to 1,767 s each on 16 vCPUs (AMD EPYC, Intel Xeon)."]}